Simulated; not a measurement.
{"formula": "Sc6RhAl5", "space_group": "Cmmm", "property": "Bader charges", "method": {"name": "r²SCAN, with Bader's analysis of the density", "program": "our DFT code", "known_error": "In our tests on over 100 crystals, our DFT code's and VASP's mean charges of an element differed by 0.01 e in the median, and by about 0.3 e at most, in perchlorates, where our DFT code's match a calculation with all the electrons."}, "notes": ["Sites are numbered by element in the order of the structure's list, and are given only where an element's atoms differ by 0.05 e or more.", "A Bader charge is not an oxidation state: in a salt it's usually smaller, and in an alloy it also counts how the atoms share the space.", "Our own script averages the atoms' charges, and gives any maximum of the density on a bond between two like atoms of a non-metal or metalloid to those atoms.", "Electrons between the atoms, as in an electride, count as an atom's unless the density has a maximum there."], "structure": {"cell": {"a": 4.756, "b": 14.252, "c": 6.651}, "sites": [["Sc", "4k", 0, 0, 0.2452], ["Sc", "8n", 0, 0.3376, 0.2449], ["Rh", "2b", 0.5, 0, 0], ["Al", "2c", 0.5, 0, 0.5], ["Al", "4i", 0, 0.1676, 0], ["Al", "4j", 0, 0.1706, 0.5]], "relaxed_in": "r²SCAN", "starting_structure": "a calculated one from the Alexandria database"}, "values": {"mean_charges_e": {"Sc": 1.37, "Rh": -2.16, "Al": -1.21}, "charges_of_unlike_sites_e": {"Sc1": 1.41, "Sc2": 1.35, "Al1": -1.22, "Al2": -1.16, "Al3": -1.25}, "mean_basin_volumes_Å3": {"Sc": 12.0, "Rh": 28.3, "Al": 25.0}}, "ground_state": {"method": "r²SCAN", "program": "our DFT code", "energy_above_hull_meV_per_atom": 41, "magnetic_order": "none"}, "run_times": {"this_property": ["Our DFT code, r²SCAN single point with Bader charges (12 atoms, 384 k-points): 35 s on 4 vCPUs (AMD EPYC)."]}}